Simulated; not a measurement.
{"formula": "BiInWO6", "space_group": "P-31c", "property": "lattice thermal conductivity", "of": {"temperature_K": 300}, "method": {"name": "harmonic phonons by finite displacements in r²SCAN", "program": "Our DFT code for the forces and phonopy 4.13 for the interpolation, with our own scripts for the force constants and sums", "known_error": "In our tests of r²SCAN, 11 of 136 crystals with a measured structure had an imaginary mode, and in 7 crystals whose lowest mode was at 20i to 73i cm⁻¹, VASP's lay within 9 cm⁻¹ of it."}, "notes": ["The vibrations are calculated without spin–orbit coupling, which can shift them with such heavy atoms.", "The remaining notes are on the crystal's structure and ground state.", "The gap in r²SCAN is typically 20 to 30% too narrow, by our tests.", "With spin–orbit coupling a gap in r²SCAN is usually too narrow, so it needn't be nearer the real one than the gap without."], "caution": "Some of these results are doubtful; see the notes after them.", "values": {"conductivity_W_per_m_K": null}, "structure": {"cell": {"a": 5.405, "c": 9.709}, "sites": [["Bi", "2b", 0, 0, 0], ["In", "2c", "1/3", "2/3", 0.25], ["W", "2d", "2/3", "1/3", 0.25], ["O", "12i", 0.0318, 0.3796, 0.6382]], "relaxed_in": "r²SCAN", "starting_structure": "a calculated one from the Alexandria database"}, "ground_state": {"method": "r²SCAN", "program": "our DFT code", "energy_above_hull_meV_per_atom": 86, "magnetic_order": "none"}, "notes_on_the_results": {"notes": ["No conductivity was calculated, since the Boltzmann equation needs every phonon to be real.", "There are imaginary modes at 2 of the 4 wavevectors that were calculated. The lowest calculated mode is 83i cm⁻¹ at Γ. It has 48% of its kinetic energy on In, 24% on O and 20% on Bi, and moves the atoms mostly along c. In moves furthest. So the crystal would distort at 0 K, unless zero-point motion prevents it. Heat can make such a structure stable, which harmonic phonons can't show."]}, "run_times": {"this_property": ["Our DFT code, r²SCAN single point (18 atoms, 144 k-points): 16 s on 4 vCPUs (AMD EPYC).", "Our DFT code, r²SCAN single point, 47 runs: from 14 s (18 atoms, 144 k-points) to 45 s (36 atoms, 72 k-points) on 16 vCPUs (AMD EPYC), summing to 25 min.", "Our DFT code, r²SCAN DFPT permittivity and Born charges with their ground state (18 atoms, 75 k-points, further k-points of its own for the field's response): 38 s on 16 vCPUs (AMD EPYC).", "phonopy, phonon spectrum and thermal properties from given force constants (18 atoms): 6 s on 4 vCPUs (AMD EPYC).", "phonopy, phonon density of states from given force constants (18 atoms): 3 s on 4 vCPUs (AMD EPYC).", "Together these used 6.8 vCPU-hours."]}}